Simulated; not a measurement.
{"formula": "Ca3Al2Si3O12", "space_group": "Ia-3d", "property": "relaxed structure and ground state", "method": {"name": "r²SCAN", "program": "VASP 6.6.1", "in_general": "The crystal is relaxed with density functional theory in VASP, a plane-wave PAW code, using r²SCAN, a meta-GGA functional, with spin. DFT starts from a learned potential's guess (PET-MAD or PET-OMat) where that lies near the starting structure, and from the starting structure too where the guess goes far. A few collinear magnetic orders are tried wherever a moment survives, and the relaxation keeps the starting symmetry unless such an order lowers it. All this is at 0 K, for perfectly ordered crystals, without zero-point energy, spin–orbit coupling, a Hubbard U or long-range dispersion forces. VASP gives the energies, forces and stresses, and our own optimiser moves the atoms and the cell, with the stress corrected for the finite cutoff."}, "structure": {"cell": {"a": 11.839}, "sites": [["Ca", "24c", 0.125, 0, 0.25], ["Al", "16a", 0, 0, 0], ["Si", "24d", 0.375, 0, 0.25], ["O", "96h", 0.0382, 0.0451, 0.6511]], "relaxed_in": "r²SCAN", "starting_structure": "a measured one from the Crystallography Open Database", "before_relaxation": {"space_group": "Ia-3d", "cell": {"a": 11.847}, "sites": [["Ca", "24c", 0.125, 0, 0.25], ["Al", "16a", 0, 0, 0], ["Si", "24d", 0.375, 0, 0.25], ["O", "96h", 0.0382, 0.0453, 0.6514]]}}, "values": {"volume_Å3_per_atom": 10.37, "density_g_per_cm3": 3.61, "formation_energy_eV_per_atom": -3.318, "cohesive_energy_eV_per_atom": 6.38, "band_gap_eV": 5.88, "least_direct_gap_eV": 5.88, "magnetic_order": "none"}, "measured": ["Measured at 293 K: a = 11.847 Å (Geiger and Armbruster, American Mineralogist 82, 740, 1997; COD 9001868). The relaxed volume is 0.2% smaller. In the measured cell, the relaxed fractional coordinates put every atom within 0.01 Å of its measured place."], "notes_on_the_results": {"notes": ["Relaxed Ca₃Al₂Si₃O₁₂: space group Ia-3d, 80 atoms in the primitive cell, 10.37 Å³ per atom, 3.61 g/cm³", "Neighbours: Ca has 8 O (4 at 2.32 and 4 at 2.49 Å). Al has 6 O at 1.92 Å [AlO₆ octahedron]. Si has 4 O at 1.65 Å [SiO₄ tetrahedron, angles 103 to 113°]. O has 1 Si at 1.65 Å, 1 Al at 1.92 Å (Si–O–Al 136°) and 2 Ca at 2.32 and 2.49 Å. The shortest Ca–Si distance is 2.96 Å, Ca–Al 3.31 Å, Al–Si 3.31 Å, Ca–Ca 3.63 Å and Si–Si 3.63 Å.", "Formation energy: −3.318 eV per atom, from fcc Ca (space group Fm-3m), fcc Al (space group Fm-3m), Si (space group Fd-3m) and O₂ molecules.", "Magnetism: no moments survive from a start with parallel spins.", "Band gap (r²SCAN): 5.88 eV, direct, at Γ."]}, "run_times": {"this_calculation": ["The learned potential PET-MAD, first guess at the structure, which DFT may not use (80 atoms): 11 s on 4 vCPUs (Intel Xeon).", "VASP, r²SCAN single point (80 atoms, 2×2×2 k-mesh, spin-polarised, light settings): 36 min on 4 vCPUs (AMD EPYC).", "VASP, r²SCAN single point (80 atoms, 3×3×3 k-mesh): 18 min on 16 vCPUs (Intel Xeon).", "The learned potential PET-OMat, finite-difference Hessian to precondition DFT's relaxation (80 atoms): 11 s on 4 vCPUs (AMD EPYC).", "VASP, r²SCAN relaxation (80 atoms, 2×2×2 k-mesh, 2 steps): 14 min on 16 vCPUs (Intel Xeon).", "VASP, r²SCAN single point with band energies (80 atoms, 3×3×3 k-mesh, bands at 10 k-points): 19 min on 16 vCPUs (Intel Xeon).", "Together these used 16 vCPU-hours."]}}